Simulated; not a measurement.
{"formula": "NiIr3", "space_group": "Imm2", "property": "magnetic moments under pressure", "method": {"name": "r²SCAN, from cells of slightly less and more volume with the shape and atoms relaxed, at 0 K", "program": "dft", "known_error": "In our tests of r²SCAN on three strongly magnetic metals, the net moment's fall with pressure was within 12% of the measured one in two of them, but three times too small in YFe₂, and in 29 crystals whose d ln m/d ln V was 1 or more, another meta-GGA found no magnetic order in half, and typically differed by a factor of two in the rest."}, "notes": ["The values leave out spin–orbit coupling.", "The remaining notes are on the crystal's structure and ground state.", "r²SCAN can give a metal moments that are too large, or that the real one lacks, and can choose the wrong order."], "values": {"log_moment_slope_with_log_volume": 1.23, "hydrostatic_bulk_modulus_GPa": 322}, "structure": {"cell": {"a": 2.709, "b": 8.592, "c": 4.656}, "sites": [["Ni", "2a", 0, 0, 0], ["Ir", "2b", 0, 0.5, -0.0002], ["Ir", "4d", 0, 0.2506, 0.6671]], "relaxed_in": "r²SCAN", "starting_structure": "a calculated one from the Alexandria database"}, "ground_state": {"method": "r²SCAN", "program": "dft", "energy_above_hull_meV_per_atom": 50, "magnetic_order": "ferromagnetic"}, "notes_on_the_results": {"notes": ["With 2% less and more volume (steps of 0.02 in ln V), and the shape and atoms relaxed, in the same magnetic order, the pressure changes by +6.77 and −6.12 GPa, which is a bulk modulus of 322 GPa. Each 1% of volume changes a by 0.33%, b by 0.31% and c by 0.36%.", "The integral of the spin density's size, which is 0.54 μB per atom, changes by −2.56% when squeezed and by +2.34% when stretched, so d ln m/d ln V is 1.23. The net moment changes by −0.046 and +0.042 μB per formula unit.", "The remaining notes are on the crystal's structure and ground state.", "Another structure of this formula, one from the Materials Project in space group I4/mmm, lies 31 meV per atom below the crystal."]}, "run_times": {"this_property": ["r²SCAN relaxation in a fixed cell, 6 runs (4 atoms, 3,840 k-points, spin-polarised): from 49 s (3 steps) to 80 s (4 steps) on 16 vCPUs (Intel Xeon), summing to 6.4 min."]}}